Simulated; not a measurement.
{"formula": "Tl3LaNp2Se6", "space_group": "C2/m", "property": "refractive index and optical absorption", "method": {"name": "r²SCAN+rVV10 by independent particles, moved to HSE06's gap, without excitons, local fields, phonons or spin–orbit coupling", "program": "dft", "known_error": "We have no test on magnets, and in our tests on 54 other crystals with direct gaps over 1.2 eV, it missed the refractive index measured below the gap by 3% on average."}, "notes": ["Spin–orbit coupling, which is left out, splits a partly filled f shell, and may change the gap and this spectrum markedly.", "The onsets share the error of HSE06's gap. We have no test on such magnets, and in our tests on four magnetic dioxides of actinides HSE06 missed the measured gap by 0.3 eV on average.", "Coordinates of k are in the reciprocal axes of the conventional cell.", "The remaining notes are on the crystal's structure and ground state.", "A partly filled 5f shell has several states in r²SCAN, and a calculation can end in one that is up to 0.1 eV per atom above the lowest, with another gap and another ranking of the magnetic orders.", "The ground state's moments on neptunium are the spins alone, without the orbital moments that spin–orbit coupling brings. The real moments on neptunium, and their order, may be quite different, or they may vanish.", "r²SCAN puts the filled 5f levels of neptunium too high and the empty ones too low, so the real gap may be much wider than r²SCAN's.", "With spin–orbit coupling a gap in r²SCAN+rVV10 is usually too narrow, so it needn't be nearer the real one than the gap without.", "r²SCAN+rVV10 can choose the wrong magnetic order, or give one to a crystal that really has none."], "caution": "The crystal's structure or ground state is in some doubt; see the notes after the results.", "structure": {"cell": {"a": 7.461, "b": 12.922, "c": 8.012, "beta": 108.08}, "sites": [["Tl", "2a", 0, 0, 0], ["Tl", "4g", 0, 0.3343, 0], ["La", "2d", 0, 0.5, 0.5], ["Np", "4h", 0, 0.1668, 0.5], ["Se", "4i", 0.2306, 0, 0.7104], ["Se", "8j", 0.2406, 0.3303, 0.7123]], "relaxed_in": "r²SCAN+rVV10", "starting_structure": "a calculated one from the Alexandria database"}, "values": {"refractive_index_at_long_wavelengths": 2.71, "electronic_permittivity": 7.37, "refractive_index_at_589_nm": 3.1, "refractive_index_at_589_nm_by_polarisation": {"perpendicular to the ab plane": 2.82, "along a": 3.23, "along b": 3.23}, "birefringence_at_long_wavelengths": 0.136, "birefringence_at_589_nm": 0.416, "abbe_number": null, "onset_of_direct_absorption_at_1_per_μm_eV": 2.36, "onset_above_band_gap_eV": 0.55, "onset_of_direct_absorption_at_10_per_μm_eV": 2.4, "direct_absorption_at_589_nm_per_μm": 0, "efficiency_of_an_ideal_solar_cell_0.5_μm_thick_by_direct_absorption_percent": 11.1}, "ground_state": {"method": "r²SCAN+rVV10", "program": "dft", "energy_above_hull_meV_per_atom": 0, "magnetic_order": "ferromagnetic", "kind_of_order_is_decided_in_this_method": false}, "notes_on_the_results": {"notes": ["Every transition is moved up by 0.95 eV, which makes the least direct gap 2.31 eV, as in HSE06. The band gap in HSE06 is 1.82 eV, and without phonons nothing is absorbed between the two.", "The transition across r²SCAN+rVV10's least direct gap, at the zone-boundary point k = (0, 0, 0.5), is forbidden or nearly so: its Kane energy 2|p|²/m is under 0.01 eV. The first transition at that point whose mean Kane energy is 1 eV or more lies 0.35 eV higher. But absorption is strong just above that gap, so the transition across the least direct gap doesn't describe the edge.", "Some polarisation reaches 1 per μm at 2.36 eV, and at 2.54 eV all of them do, a spread of 0.18 eV. The first polarisation lies along b and the last perpendicular to the ab plane, 90° apart.", "Up to 9 eV, the mean ε₂, smoothed by 0.1 eV, has peaks of 4.8 at 2.6 eV and 14 at 5.3 eV.", "The mean index rises by 0.2790 from 656 to 486 nm, for an Abbe number of 7.5, which doesn't count, since the crystal absorbs at or near those wavelengths.", "Sunlight (AM1.5G) offers 19.2 mA/cm² above the band gap of 1.82 eV, of which a film 500 nm thick on a mirror, with no reflection at its front, absorbs 8.1 by direct transitions. With only the radiative loss of a perfect absorber with that gap, a film's efficiency would be 11.1%. With so indirect a gap a real film also absorbs with a phonon's help, as silicon does, and could be far more efficient.", "In a magnet one shift for all transitions is crude, and those within an ion's own shell, which colour many such crystals, are missing. With Tl and Np, spin–orbit coupling could lower the edge by anything from almost nothing to about 1.2 eV, and no value from this spectrum is corrected for that. If p, d or f levels of Tl and Np form a band edge, spin–orbit coupling mixes them, which can brighten a weak or forbidden transition, though not one that parity forbids, and can shrink the spread between polarisations. r²SCAN+rVV10 misplaces the f levels of La and Np, so the transitions from or to them are unreliable.", "The remaining notes are on the crystal's structure and ground state.", "The magnetic order is undecided, since the lowest states are too close to rank with confidence.", "The gap depends on the order: in r²SCAN+rVV10 and on the same k-points, another state, with opposed spins and no net moment, has a gap that is 0.08 eV wider."]}, "run_times": {"this_property": ["HSE06 single point with band energies, 2 runs (12 atoms, 3×3×3 k-mesh, bands at 8 k-points, spin-polarised): 7.5 to 29 min each on 16 vCPUs.", "PBEsol+U single point, 2 runs (12 atoms, 8 k-points, spin-polarised): 14 s to 2.0 min each on 4 vCPUs (Intel Xeon).", "PBEsol+U search for the lowest filling of the orbitals (12 atoms, 8 k-points, spin-polarised, light settings): 58 s on 4 vCPUs (Intel Xeon).", "r²SCAN+rVV10 single point with independent-particle optics, 2 runs (12 atoms, 128 k-points, spin-polarised): 3.0 min (1 k-point for the optics, 56 empty bands) and 17 min (101 empty bands, k·p interpolation between the k-points) on 16 vCPUs (Intel Xeon).", "Together these used 15 vCPU-hours."]}}